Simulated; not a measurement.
{"formula": "LaSb3O9", "space_group": "Cmcm", "property": "point defect", "of": {"defect": "La vacancy"}, "method": {"name": "r²SCAN supercell at one k-point, searched from several starting structures in PBEsol, corrected for its size, and set against HSE06's band edges", "program": "VASP 6.6.1, with our DFT code for the band edges and the permittivity, our DFT code for the search for higher spins, and pydefect 0.10.1 for the correction", "known_error": "This sort of defect wasn't checked systematically, but donors' levels deeper than 0.1 eV were 0.4 eV from measured ones on average, and anion vacancies' 0.6 eV, and localised holes were up to 0.8 eV too deep; formation energies were 0.5 eV off for Schottky and Frenkel pairs, nearly all in halides, and a like calculation of neutral oxygen vacancies was 0.8 eV off."}, "notes": ["Charges from +3 to −3 were calculated, in a supercell of 104 atoms whose images lie 11.0 Å apart. There, at one mean-value k-point, away from Γ, VASP relaxed 42 defect structures with PBEsol, and then, with r²SCAN, the best at each charge that the defect held. A relaxation stops, often at its first step in the second functional, once it is predicted to gain under 4 meV more in the first or 8 meV in the second, and that gain is counted. One that runs out of steps may have up to 50 meV left. The size correction (after Kumagai and Oba) uses a static permittivity of 12.7 to 19.9 by axis.", "The remaining notes are on the crystal's structure and ground state.", "The gap in r²SCAN is typically 20 to 30% too narrow, by our tests."], "caution": "Some of these results are doubtful; see the notes after them.", "structure": {"cell": {"a": 6.556, "b": 8.894, "c": 11.816}, "sites": [["La", "4c", 0, 0.2552, 0.25], ["Sb", "4a", 0, 0, 0], ["Sb", "8f", 0, 0.3783, 0.5917], ["O", "4c", 0, 0.5607, 0.25], ["O", "8f", 0, 0.1638, 0.6151], ["O", "8f", 0, 0.3961, 0.074], ["O", "16h", 0.196, 0.112, 0.0984]], "relaxed_in": "r²SCAN", "starting_structure": "a measured one from the Crystallography Open Database"}, "values": {"host_band_gap_eV": 3.51, "stable_charges": null, "transition_levels": [{"charges": "+3/+2", "above_valence_band_eV": null, "below_conduction_band_eV": null}, {"charges": "+2/+1", "above_valence_band_eV": null, "below_conduction_band_eV": null}, {"charges": "+1/-1", "above_valence_band_eV": null, "below_conduction_band_eV": null}, {"charges": "-1/-2", "above_valence_band_eV": null, "below_conduction_band_eV": null}, {"charges": "-2/-3", "above_valence_band_eV": 1.53, "below_conduction_band_eV": 1.99, "kind": "hole localised at the defect"}], "formation_energy_with_fermi_level_at_valence_band_top_eV": {"+3": 5.08, "+2": null, "+1": 5.87, "-1": 7.64, "-2": 8.54, "-3": 10.06}, "formation_energy_with_fermi_level_in_mid_gap_eV": 4.79, "growth_for_these_energies": {"favours_the_defect": "most", "chemical_potentials_from_elements_at_0_K_eV": {"La": -9.38}, "in_equilibrium_with": ["O₂ gas at 1000 K and 1 bar", "solid SbO₂ from the Materials Project"]}, "opposite_growth": {"chemical_potentials_from_elements_at_0_K_eV": {"La": -7.88}, "in_equilibrium_with": ["solid LaSbO₄ from the Materials Project", "solid LaSb₅O₁₂ from the Materials Project"], "adds_to_formation_energy_eV": 1.51}, "unpaired_electrons": {"+3": 2, "+1": 0, "-1": 0, "-2": 1, "-3": 0}, "capture_of_a_carrier": {"charge_before": -2, "captures": "electron", "zero_phonon_line_eV": 1.99, "relaxation_energy_eV": 1.19, "mean_phonon_energy_meV": 65, "huang_rhys_factor": 18.2, "classical_barrier_to_nonradiative_capture_eV": 0.13, "emission_peak_if_radiative_eV": 0.8, "emission_width_at_300_K_eV": 0.71}}, "ground_state": {"method": "r²SCAN", "program": "our DFT code", "energy_above_hull_meV_per_atom": 0, "magnetic_order": "none"}, "notes_on_the_results": {"notes": ["Aligned by the mean electrostatic potential, HSE06's valence-band top lies 0.87 eV below r²SCAN's, and its conduction-band bottom 0.28 eV above r²SCAN's, whose gap is 2.37 eV with the supercell's settings. These values leave out spin–orbit coupling, which hardly changes the ground state's gap. Unless it is said below, a deep level stays put while those edges move, so its depth changes by that edge's shift.", "The level (+2/+1) isn't given: a further electron may well be held like the one before it, but this method can't show how deeply. Whatever that state's energy, the charges +3 and +1 cross 0.40 eV above the valence-band top and 3.12 eV below the conduction-band bottom. The charge of +1 may not be stable at all, since the state at a charge of +2 may lie lower. The level (+1/−1) isn't settled: at a charge of 0, its hole might trap itself in so polar a crystal, and no distortion that would trap it was calculated. Whatever that state's energy, the charges +1 and −1 cross 0.88 eV above the valence-band top and 2.63 eV below the conduction-band bottom, so the acceptor level is at least that deep. The charge of +1 may not be stable at all, since the state at a charge of 0 may lie lower. The level (−1/−2) isn't settled, since if the localised hole comes out too deep, it comes out too near the valence band. The crossing (−1/−3) doesn't depend on that, and lies 1.21 eV above the valence-band top. At the level (−2/−3) the hole is localised on a single O (one with 2 Sb neighbours). Its energy is taken from the orbital that it empties, in the distorted cell with that orbital filled, since r²SCAN would spread it out, and moves with the valence-band top from r²SCAN to HSE06.", "At a charge of −3, its 7 nearest O (at first 2.43 to 2.72 Å away) move by up to 0.6 Å outwards. At a charge of −1, one O atom nearby moves 1.0 Å, and then has 1 O at 1.49 Å, while one other O atom moves 0.6 Å away from the site. At a charge of +1, one O atom nearby moves 1.5 Å, and then has 2 O at 1.48 Å. At a charge of +3, with two unpaired electrons and 94% of the atoms' spin on two O, one O atom nearby moves 2.0 Å, into the empty site, and then has 1 O at 1.22 Å, while one other O atom moves 1.3 Å, and 4 atoms have between them formed 2 O–O bonds of 1.22 to 1.52 Å. At a charge of −2 the defect has the localised hole. 80% of its orbital is on one O. The O's 2 bonds to Sb, of 1.95 Å, lengthen by 0.12 Å.", "Where a closed shell's last filled and first empty orbitals lay close in energy and were at least partly localised, our DFT code relaxed it in r²SCAN both without spin and as a triplet. For the charge of +3, where they lay 0.09 eV apart, the triplet was then relaxed in VASP too, and there it lies 0.60 eV lower than the closed shell, and so takes its place. No state with opposed spins and no net moment was sought.", "At a charge of −2 the defect can capture an electron from the conduction-band bottom, which frees 1.99 eV. The atoms then move, by 2.2 amu^½ Å in mass-weighted distance, and give 1.19 eV to phonons, so the emission peaks at 0.80 eV. Of that relaxation, 0.33 eV is the correction for the cell's size, mostly for the ions' polarisation beyond it. The motion and its forces are only those within the cell. By the forces that set off that motion, the phonons' mean energy is 65 meV, and so the Huang–Rhys factor is 18. That makes the band 0.65 eV wide at half its height in the cold, and 0.71 eV at 300 K. The two states' parabolas cross 0.13 eV up, which is the classical barrier to capture without light. Any error in HSE06's gap passes into these energies. Stiff modes rule the phonons' mean energy, so the Huang–Rhys factor is a lower bound. In our tests in GaN, this method's emission peaks were 0.15 to 0.9 eV too low.", "At a charge of +1 and −1 at least one starting structure didn't settle, or rearranged the whole cell, and is left out. At a charge of −1 or above, the vacancy's holes can bond the anions around it in many ways. So further starting structures brought those anions together, or moved one towards the empty site. The most promising new structures, if any, were also relaxed in r²SCAN, and count where it finds them clearly lower. A still lower one isn't ruled out.", "These further numbers aren't settled. States at a charge of +2 and 0 aren't counted, since this method can't put a further, loosely held hole on the same footing as the trapped first one. If they are counted, then by r²SCAN's own states, at +3, +2, +1, 0, −1, −2 and −3, without the trapped one, (+3/+2) lies 0.14 eV inside the valence band, the metastable (0/−1) lies 0.25 eV above the valence-band top and (+2/−1) lies 0.90 eV above the valence-band top. A carrier in a wide orbital is counted from its band edge there, and moves with it from r²SCAN to HSE06. The energy of so spread a hole depends on the cell. At its one k-point, the perfect crystal's highest filled level lies 0.08 eV below the valence-band top. With the Fermi level at (+3/+1), the uncounted state at a charge of +2 lies 0.54 eV below the two that cross there. With the Fermi level at (+1/−1), the uncounted state at a charge of +2 lies 0.05 eV below the two that cross there. At (−1/−2) an uncounted state lies about as low as the counted ones. That leaves the list of stable charges and the levels (+3/+1), (+1/−1) and (−1/−2) unsettled.", "There is only a bound on the energy at a charge of +2, so the levels on either side aren't settled. By this method a hole also traps itself in the perfect crystal, by 0.43 eV, so no more than the rest of its depth binds it to the defect. A charge of 0 may be stable too, since there is only a bound on its energy.", "These numbers aren't settled, and are only for information. The charges that came out stable are +3, +1, −1, −2 and −3. With the Fermi level at the valence-band top, the formation energy came out at 8.38 eV or less at a charge of +2. A bound isn't a run's energy, but that of the next charge with a weakly bound carrier added. Counted from the valence-band top, the runs put the level (+3/+1) at 0.40 eV, the level (+1/−1) at 0.88 eV and the level (−1/−2) at 0.90 eV.", "O₂ is taken as no richer than at 1000 K and 1 bar, and all else is at 0 K. With the Fermi level less than 0.16 eV below the conduction-band bottom its energy is below zero, so it would form until it had pushed the Fermi level back.", "The size correction reaches 2.1 eV, so the energy at a charge of −3 is less sure. Each charge's spin was chosen at a k-point that splits degenerate levels, and in PBEsol unless another came close there or a triplet was run as above, so a higher one may be the true one. Only the nearest neighbours are listed, so longer bonds may be left out. HSE06 often makes so wide a gap too narrow, by a few tenths of an eV or, in the widest, by over 2 eV, so levels may lie further from one edge or both than is given, and one just inside the true gap may be missed. The edges' error also passes into the formation energies of charged states, and of those with a shallow or localised carrier.", "The remaining notes are on the crystal's structure and ground state.", "The crystal's relaxation began in space group P2_1/m with 26 atoms in the primitive cell, and ended within 0.03 Å of the higher symmetry of space group Cmcm."]}, "run_times": {"this_property": ["Our DFT code, r²SCAN single point (26 atoms, 24 k-points): 29 s on 4 vCPUs (Intel Xeon).", "Our DFT code, r²SCAN single point (26 atoms, 120 k-points): 14 s on 16 vCPUs (AMD EPYC).", "Our DFT code, HSE06 single point (26 atoms, 24 k-points): 1.8 min on 16 vCPUs (AMD EPYC).", "Our DFT code, r²SCAN single point with band energies (26 atoms, 72 k-points, bands at 4 k-points): 9 s on 16 vCPUs (AMD EPYC).", "Our DFT code, r²SCAN DFPT Γ-point phonons, permittivity and Born charges with their ground state (26 atoms, 48 k-points, further k-points of its own for the field's response): 2.1 min on 16 vCPUs (AMD EPYC).", "pydefect, finite-size charge corrections, 52 runs: 2 to 5 s each on 4 vCPUs, summing to 2.4 min.", "Our DFT code, r²SCAN relaxation of a supercell's atoms, to compare its spins, 2 runs (103 atoms, 1 k-point): 6.5 min (4 steps) and 36 min (spin-polarised, 9 steps) on 4 vCPUs (Intel Xeon).", "Its runs, timed or not, include those on the perfect crystal, and any on an element, but not those behind its hull of competing phases."]}}